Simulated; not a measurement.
{"film": "Mo", "face": "Mo(110)", "precursor": "MoO2(acac)2", "co_reactants": ["CH3CH2OH"], "abbreviations": {"Hacac": "acetylacetone (enol), C5H8O2", "acac": "acetylacetonate, C5H7O2"}, "about": "A calculated cycle of thermal atomic layer deposition (ALD), in growth on one face of the film itself, so it says nothing of nucleation on another material. Its values are calculated, and use a measurement only where they say so. The precursor and the process may never have been tried, and volatility wasn't calculated. * marks an adsorbed species, (g) a gas and (s) a solid. Formulas show which atoms are joined, and no multiple bonds.", "caveat": "In rev-vdW-DF2's tests of this slab with Cl, CO and an adatom, a finer k-mesh than the energies' moved an energy of adsorption by up to 0.03 eV (1.5%), a wider cell (where the site was the same) by 0.02 eV (0.8%), and more held layers by 0.02 eV (0.9%), where the percentages are of those energies' mean size.", "series": ["Thermal ALD on Mo(110) with CH3CH2OH, in which the metal's precursor changes", "Thermal ALD on Mo(110) from MoO2(acac)2, in which the co-reactant changes", "Thermal ALD from MoO2(acac)2 and CH3CH2OH, in which the film or its face changes"], "conditions": "MoO2(acac)2 at 10 Pa for 2 s, then CH3CH2OH at 100 Pa for 10 s, each followed by 5 s in vacuum.", "method": {"slab": "The slab was cut from the crystal at rev-vdW-DF2's lattice (a = 3.149 Å), and is 6.7 Å thick, with its lowest 50% of atoms held.", "dft": "Plane-wave PAW DFT in our DFT code. Each adsorbed fragment and each step was calculated alone on a slab about 11 to 14 Å wide. Learned potentials proposed poses and paths, and rev-vdW-DF2 gave the structures and the adsorbates' harmonic vibrations. r²SCAN+rVV10, optB88-vdW and RPBE are single points on those. optB88-vdW is close kin to rev-vdW-DF2, so their agreement shows little. RPBE has no dispersion, and can leave a molecule unbound on those structures, which acts as a false barrier to its landing, so its kinetics means little for bulky precursors.", "network": "The steps were listed by rule: the loss of each ligand, the scissions of small fragments, chosen transfers of H and of ligands, and the ways to volatile products. A step outside that list may be faster. A metal complex or silane that any of our cycles doses is taken only in the pose in which it lands, even where a step makes it on the face. Some have a form that is lower by 0.2 to about 2 eV, so such a step can be far too slow. A larger ligand breaks down only by the one or two routes that a rough search with the learned potential PET-MAD found easiest, and takes H in one order. That choice matters: for one Ru precursor, adding other cycles' carbon fragments cut the growth 7 to 600 times, and the precursor's own deposition thousands of times.", "rates": "Harmonic transition-state theory, on the adsorbates' own modes less a saddle's lowest, with those under 50 cm⁻¹ raised to that, and ideal gases with their full entropy. There's no tunnelling, and equivalent paths count once. Diffusion and a molecule's landing in its adsorbed state are assumed to have no barrier. An atom joins or leaves a solid, with no barrier, as a bare adatom. On a flat face a lone one usually lies well above the solid, so the last ligand may leave more easily at a real step or island. A metal atom can also do so with one of the face's O, as at a kink, and in a further run with one halogen. Either can give etching, which may or may not be real. Where DFT's layers of a compound film's own elements, or of Al or Zn, gather into islands, atoms also pass straight between those and the solids, which can speed etching as well as growth, though a step's values are a lone adatom's. Other atoms first have to leave theirs.", "simulation": "Our own mean-field rate equations, with 15 sites a nm² and nothing fitted to measurements, ran from the clean face for up to 100 cycles. Residues can go on building up for thousands, so even a growth that isn't marked as still changing may later fall, or stop. By-products never return, one with a metal, Si or B but no C or H leaves no faster than its vapour pressure in that functional allows (where it isn't also a reactant, and the calculated solids and 100 Pa of O2 can make it up; RPBE's is often many powers of ten above the others', and can give false etching), and the face keeps its structure. In a cycle, residues stay on top and block the face, and a solid that their chemical potentials favour is only noted. The precursor was also run by itself, on the steps that all its cycles on this face share, and once more with its metal's carbides, nitrides, oxides and phosphides free to grow and one atomic layer of the film within reach. Any carbon of its own can also become graphite, with no barrier, in a third such run, and in no other. In those three its own O, and its N except on a nitride, are crowded as its other fragments are. No other solid has a surface of its own, so the model can miss the growth of an oxide that ends a real window. The cycles ended sooner only where they repeated exactly, or were very slow to integrate. Any others are marked as still changing if their deposit varied by over 5% plus 0.005 atoms a nm² in the last 30, unless they swing. A swing's mean can depend on the time steps. Bare foreign adatoms that are under 1e-20 a site name no solid, unless the face also holds islands of them, or bare carbon chains.", "crowding": "A fragment's binding weakens as in DFT's layers of it, or of one with the same two or more atoms other than H, and steeply beyond the densest, which a small cell can make too sharp for a large ligand. Any other, and NH3, is raised by the layer's spreading pressure times its van der Waals footprint, and if it's volatile by at most its binding. Any attraction in DFT's layers is left out, unless single atoms gather into islands. A gas with a calculated vapour pressure counts as volatile above 1e-4 Pa, a sharp switch that can itself start or stop the growth. Only this cycle's own layers lend their curves, so another cycle on this face may crowd the same fragment differently. A molecule that may lie on top of the layer takes almost no room, so one that evaporates slowly can pile up past a layer. A metal complex's saddle is raised as its reactants are, and any other by the mean of its two sides. There are no hydrogen bonds between unlike species, so NH3 and H2O are hindered too much. In 5678 of our rev-vdW-DF2 calculations of a fragment or a saddle in a layer of another, made after this rule was chosen, the mean rise was 0.52 eV, and 0.80 eV by this rule, whose mean error was 0.50 eV (77% of the rises' mean size). 40% of those layers were of O, CO, Cl or F, and 75% on pure metals. A full layer can jam, since a step's products need their whole size in it, which can give a false lack of growth. Growth can be very sensitive to those sizes: making one residue 7% smaller cut one cycle's a hundredfold, and giving fragments that differ only in H their own sizes, in place of one, moved some onsets by over 200 K, in several functionals alike. The model also assumes that H crowds only H, that bare metal atoms crowd only each other, that a co-reactant's own O, N, halogen, Si, B, Al or Zn species crowd only each other (but for O beside a halide or oxide precursor), and that all the rest crowd each other. In DFT's layers those groups do crowd each other. The assumption stands in for a real layer's defects and for reactions on top of it, so the groups' amounts can add up to more than a real face holds. One further run has a single group. Where a layer was calculated in two cells, and its lone fragment binds more strongly in the wider one than in the narrower, that gain is left out, as is any smaller repulsion."}, "checks_against_measurements": ["This model missed our pass mark against published processes (70% of each outcome right, and temperatures within 50 K, better than guessing their median and 75% in order). So did an earlier version, whose cases guided its changes. It ran at its own doses, on flat faces, and is fitted to no case, but wasn't built blind to any. Growth counted, self-limited or not, at any temperature that the paper tried, unless one foreign solid stayed favoured. The figures are rev-vdW-DF2's. Its new cases are too few for a pass. Of 6 processes that grew the metal, it grew it in 3, but all of those are just old cases with one more dose. In 6 that grew an oxide or a nitride, it grew no metal, but nothing else either. For 7 precursors, its temperatures of decomposition were a mean 219 K from the published ones (42% of the absolute temperature; +162 K with its sign), or 120 K (23%; +40 K) if their carbon can become graphite, against 85 K for guessing their median. Many of the published ones are only upper bounds, and one is disputed. On the old cases, which are no test of the changes, it grew the metal in 19 of the 24 that did (RPBE in 4, and rev-vdW-DF2 in 2 if every adsorbate crowds every other), and wrongly in 3 of the 11 that didn't. It was off by 78 K (16%; +58 K) in 18 lowest reported temperatures of growth, against 47 K for guessing, and by 267 K (50%; +255 K) in 8 of decomposition, or 126 K (24%; +37 K) with graphite, against 86 K. Temperatures outside 50 to 650 °C count as those ends, and without graphite 9 of the 15 precursors didn't decompose below 650 °C. Most of the processes that grew the metal burn the ligands of Ru, Rh or Ir, and none confirms the model's growth from a chloride, or of a silicide or an aluminide.", "Every one was too far uphill in every method, so the methods' spread doesn't show this error. VASP repeated three of them in all but RPBE, and was a further 0.05 to 0.36 eV uphill (2% to 13% of the error). In rev-vdW-DF2, 93 differences between them of over 0.3 eV (5.1 on average) were 15% off, and 95% had the right sign. So rev-vdW-DF2 missed our pass mark (0.5 eV and 15%). For 3 that burn two precursors' ligands, the mean absolute error was 5.53 eV (8.9% of the mean size) in rev-vdW-DF2, 4.46 (7.1%) in r²SCAN+rVV10, 5.67 (9.1%) in optB88-vdW and 4.88 (7.8%) in RPBE. So rev-vdW-DF2 missed our pass mark (the same).", "Against 15 barriers of small molecules on Ru, Rh, Ir and NiAl, derived from measurements (three are those of functionals that match molecular beams, one of them RPBE), the mean absolute error was 0.41 eV (46% of the mean size) in rev-vdW-DF2, 0.50 (55%) in r²SCAN+rVV10, 0.35 (39%) in optB88-vdW and 0.16 (18%) in RPBE. On average rev-vdW-DF2 put the 7 from the gas 0.56 eV (77%) too low, the 5 splittings on the surface 0.29 eV (31%) too low and the 3 recombinations 0.28 eV (22%) too high. In rev-vdW-DF2, 29 differences between them of over 0.2 eV (0.87 on average) were 58% off, and 86% had the right sign. So rev-vdW-DF2 missed our pass mark (0.2 eV and 25%, with differences under 50% off and 85% right in sign). RPBE met it. Trends between faces are barely tested. No measured case had a halogen, a precursor or a large ligand, or was on Mo or a silicide.", "Against 9 binding energies of H, O and small molecules on Ru, Rh and Ir, derived from measurements, the mean absolute error was 0.33 eV (29% of the mean size) in rev-vdW-DF2, 0.49 (43%) in r²SCAN+rVV10, 0.33 (29%) in optB88-vdW and 0.29 (25%) in RPBE. In rev-vdW-DF2, all of them were too strong. RPBE's error is mostly that of NH₃ and two alkanes, which it binds too weakly or not at all. In rev-vdW-DF2, 7 differences between them of over 0.2 eV (0.61 on average) were 25% off, and 100% had the right sign. So rev-vdW-DF2 missed our pass mark (0.2 eV and 25%, with differences under 50% off and 85% right in sign). Trends between faces are barely tested. No measured case had a halogen, a precursor or a large ligand, or was on Mo or a compound."], "this_network": {"fragments": 103, "steps": {"with a saddle": 192, "with no saddle on their lowest proposed path": 1, "with an estimated top": 8}, "layers": 11}, "how_steps_are_given": "Each functional's list is the reaction energy and the barrier (electronic, in eV), and log10 of the rate constant per second at 200, 300 and 400 °C. All are for the bare face, and count from reactants that lie apart, so crowding changes them. A rate is the constant times each reactant's coverage, and a landing's is for one site at its dose's pressure. The bonds and the prefactor are rev-vdW-DF2's, and the prefactor goes with the electronic barrier at 300 °C. The lists of fastest steps rank only scissions, chosen transfers and desorption, and not additions or most other reverse steps, which may be faster.", "cycle": {"simulation": "rev-vdW-DF2's at 400 °C", "outcome": "no growth of Mo, with solid C favoured", "route": "A closed route for one unit of film, which doesn't run at any useful rate. It's pieced together from the commonest steps in any of that simulation's cycles, with a preference for taking up a co-reactant and for ordinary by-products.", "net": {"reaction": "MoO2(acac)2(g) + CH3CH2OH(g) → Mo(s) + 5 CH2CHOH(g) + 2 CO(g)", "electronic energy, and free energy at 200, 300 and 400 °C with each gas at 1 bar, in eV": {"rev-vdW-DF2": [8.32, 4.02, 3.2, 2.39], "r²SCAN+rVV10": [8.91, 4.61, 3.79, 2.98], "optB88-vdW": [8.54, 4.25, 3.43, 2.61], "RPBE": [7.04, 2.75, 1.92, 1.11]}, "agreement": "The functionals agree on the sign at 300 °C, where they differ by up to 1.87 eV, or 61% of its mean size.", "by_other_methods": {"about": "Enthalpy at 298 K, partly from measurement. The gases and the solid's free atoms are in each method, in Gaussians, with rev-vdW-DF2's vibrations. The atoms condense by their elements' measured enthalpies of sublimation (CRC Handbook, 2000), and a compound forms from its elements in rev-vdW-DF2. It has no spin–orbit coupling, whose lowering of a heavy atom would put deposition further downhill. No rate or simulation uses it. Against the tabulated enthalpies of 12 reductions of gaseous halides and oxides by H₂, the mean absolute error was 0.46 eV (20% of the mean size) in ωB97M-V, 0.55 (23%) in ωB97M(2) and 0.35 (15%) in CCSD(T). So ωB97M-V missed our pass mark (0.5 eV and 15%). On the 26 reactions by which the slabs' methods were checked, the mean absolute error was 0.72 eV (21% of the mean size) in ωB97M-V, 0.85 (25%) in ωB97M(2) and 0.32 (9.4%) in CCSD(T). On the 3 that burn ligands, the mean absolute error was 1.68 eV (2.7% of the mean size) in ωB97M-V, 1.68 (2.7%) in ωB97M(2) and 0.32 (2.1%) in CCSD(T) (on the 1 that gave a value). No scored case had Rh or Ir.", "enthalpy_at_25_°C_eV": {"CCSD(T)": 6.21, "ωB97M-V": 5.77, "ωB97M(2)": 6.88}}}, "doses": [{"dose": "MoO2(acac)2", "sum": "MoO2(acac)2(g) → Mo(s) + 5 C2* + 14 H* + 6 O*", "steps": [{"step": "MoO2(acac)2(g) → MoO2(acac)2*", "rev-vdW-DF2": [-6.0, 0.0, 3.7, 3.6, 3.6], "r²SCAN+rVV10": [-6.67, 0.0, 3.7, 3.6, 3.6], "optB88-vdW": [-5.95, 0.0, 3.7, 3.6, 3.6], "RPBE": [-2.74, 0.0, 3.7, 3.6, 3.6]}, {"step": "MoO2(acac)2* → MoO2(acac)* + acac*", "rev-vdW-DF2": [0.04, 12.0, 12.1, 12.2], "r²SCAN+rVV10": [-1.7, 0.09, 11.5, 11.7, 11.8], "optB88-vdW": [-1.32, 0.04, 12.1, 12.2, 12.3], "RPBE": [-0.49, 0.23, 10.1, 10.5, 10.8], "bonds_at_the_saddle": "Mo–O 2.63 Å", "log10_prefactor": 12.5}, {"step": "MoO2(acac)* → MoO(acac)* + O*", "rev-vdW-DF2": [-0.91, 0.22, 10.4, 10.9, 11.3], "r²SCAN+rVV10": [-0.95, 0.3, 9.6, 10.2, 10.7], "optB88-vdW": [-1.0, 0.12, 11.5, 11.8, 12.0], "RPBE": [-1.32, 0.0, 13.0, 13.1, 13.1], "bonds_at_the_saddle": "Mo–O 2.63 Å", "log10_prefactor": 12.9}, {"step": "MoO(acac)* → MoO* + acac*", "rev-vdW-DF2": [0.57, 0.98, 2.5, 4.3, 5.6], "r²SCAN+rVV10": [0.58, 1.04, 1.8, 3.7, 5.1], "optB88-vdW": [0.51, 0.91, 3.1, 4.8, 6.0], "RPBE": [0.62, 1.09, 1.2, 3.3, 4.7], "bonds_at_the_saddle": "Mo–O 2.86 Å", "log10_prefactor": 12.9}, {"step": "acac* → CH3C(O)CC(CH3)O* + H*", "times": "2", "rev-vdW-DF2": [-0.52, 0.48, 9.3, 10.0, 10.5], "r²SCAN+rVV10": [-0.54, 0.42, 10.0, 10.6, 11.0], "optB88-vdW": [-0.47, 0.6, 8.1, 9.0, 9.6], "RPBE": [-0.58, 0.58, 8.3, 9.2, 9.8], "bonds_at_the_saddle": "C–H 1.56 Å", "log10_prefactor": 14.3}, {"step": "CH3C(O)CC(CH3)O* → CH3CCC(CH3)O* + O*", "times": "2", "rev-vdW-DF2": [-1.7, 0.3, 9.8, 10.3, 10.7], "r²SCAN+rVV10": [-1.89, 0.22, 10.7, 11.1, 11.3], "optB88-vdW": [0.32, 9.7, 10.2, 10.6], "RPBE": [-1.64, 0.47, 8.0, 8.9, 9.4], "bonds_at_the_saddle": "C–O 1.88 Å", "log10_prefactor": 13.0}, {"step": "CH3CCC(CH3)O* → CH3CCCCH3* + O*", "times": "2", "rev-vdW-DF2": [-1.42, 0.23, 10.9, 11.2, 11.5], "r²SCAN+rVV10": [-1.5, 0.27, 10.5, 11.0, 11.3], "optB88-vdW": [-1.4, 0.22, 11.0, 11.3, 11.6], "RPBE": [-1.36, 0.24, 10.8, 11.2, 11.5], "bonds_at_the_saddle": "C–O 1.80 Å", "log10_prefactor": 13.3}, {"step": "CH3CCCCH3* → CH3CCCCH2* + H*", "times": "2", "rev-vdW-DF2": [-0.1, 0.6, 7.8, 8.7, 9.3], "r²SCAN+rVV10": [-0.15, 0.62, 7.5, 8.5, 9.1], "optB88-vdW": [-0.08, 0.67, 7.0, 8.0, 8.8], "RPBE": [-0.01, 0.68, 6.9, 8.0, 8.7], "bonds_at_the_saddle": "C–H 1.60 Å", "log10_prefactor": 13.9}, {"step": "CH3CCCCH2* → CH3CCCCH* + H*", "times": "2", "rev-vdW-DF2": [-0.72, 0.41, 9.8, 10.4, 10.7], "r²SCAN+rVV10": [-0.86, 0.34, 10.6, 11.0, 11.2], "optB88-vdW": [-0.63, 0.53, 8.5, 9.3, 9.8], "RPBE": [-0.56, 0.56, 8.2, 9.0, 9.6], "bonds_at_the_saddle": "C–H 1.46 Å", "log10_prefactor": 13.9}, {"step": "CH3CCCCH* → CH2CCCCH* + H*", "times": "2", "rev-vdW-DF2": [0.05, 0.62, 7.6, 8.5, 9.2], "r²SCAN+rVV10": [0.02, 0.64, 7.3, 8.3, 9.0], "optB88-vdW": [0.07, 0.69, 6.9, 7.9, 8.7], "RPBE": [0.15, 0.73, 6.5, 7.6, 8.4], "bonds_at_the_saddle": "C–H 1.58 Å", "log10_prefactor": 14.0}, {"step": "CH2CCCCH* → CHCCCCH* + H*", "times": "2", "rev-vdW-DF2": [-0.5, 0.52, 8.6, 9.3, 9.8], "r²SCAN+rVV10": [-0.64, 0.45, 9.3, 9.9, 10.3], "optB88-vdW": [-0.39, 0.67, 7.0, 8.0, 8.7], "RPBE": [-0.34, 0.69, 6.8, 7.8, 8.5], "bonds_at_the_saddle": "C–H 1.46 Å", "log10_prefactor": 13.8}, {"step": "CHCCCCH* → CHCCC* + CH*", "times": "2", "rev-vdW-DF2": [-0.7, 0.53, 8.0, 9.0, 9.6], "r²SCAN+rVV10": [-0.81, 0.53, 8.1, 9.0, 9.7], "optB88-vdW": [-0.76, 0.51, 8.2, 9.1, 9.7], "RPBE": [-0.75, 0.52, 8.1, 9.0, 9.7], "bonds_at_the_saddle": "C–C 1.97 Å", "log10_prefactor": 13.6}, {"step": "CHCCC* → CHC* + C2*", "times": "2", "rev-vdW-DF2": [-0.93, 0.56, 7.3, 8.3, 9.0], "r²SCAN+rVV10": [-1.02, 0.61, 6.8, 7.9, 8.7], "optB88-vdW": [-0.99, 0.56, 7.4, 8.4, 9.1], "RPBE": [-0.98, 0.57, 7.2, 8.2, 9.0], "bonds_at_the_saddle": "C–C 1.91 Å", "log10_prefactor": 13.3}, {"step": "CHC* → C2* + H*", "times": "2", "rev-vdW-DF2": [-0.15, 1.0, 3.8, 5.5, 6.6], "r²SCAN+rVV10": [-0.21, 1.02, 3.6, 5.3, 6.5], "optB88-vdW": [-0.14, 1.05, 3.3, 5.1, 6.3], "RPBE": [-0.1, 1.05, 3.3, 5.0, 6.3], "bonds_at_the_saddle": "C–H 1.39 Å", "log10_prefactor": 14.3}, {"step": "MoO* → Mo(s) + O*, as at a kink, with no saddle by assumption", "reaction_energy_eV": {"rev-vdW-DF2": -1.58, "r²SCAN+rVV10": -1.63, "optB88-vdW": -1.51, "RPBE": -1.52}}, {"step": "CH* → C* + H*", "times": "2", "rev-vdW-DF2": [-0.01, 1.11, 2.3, 4.2, 5.5], "r²SCAN+rVV10": [-0.03, 1.18, 1.5, 3.5, 4.9], "optB88-vdW": [0.04, 1.17, 1.6, 3.6, 5.0], "RPBE": [0.16, 1.24, 0.9, 3.0, 4.5], "bonds_at_the_saddle": "C–H 1.53 Å", "log10_prefactor": 13.9}, {"step": "2 C* → C2*", "rev-vdW-DF2": [-0.13, 1.65, -4.3, -1.3, 0.9], "r²SCAN+rVV10": [-0.1, 1.72, -5.0, -1.9, 0.4], "optB88-vdW": [-0.21, -3.5, -0.6, 1.4], "RPBE": [-0.35, 1.39, -1.5, 1.1, 2.8], "bonds_at_the_saddle": "C–C 2.06 Å", "log10_prefactor": 13.2}]}, {"dose": "CH3CH2OH", "sum": "CH3CH2OH(g) + 5 C2* + 14 H* + 6 O* → 5 CH2CHOH(g) + 2 CO(g)", "steps": [{"step": "CH3CH2OH(g) → CH3CH2OH*", "rev-vdW-DF2": [-0.92, 0.0, 5.1, 5.0, 5.0], "r²SCAN+rVV10": [-1.08, 0.0, 5.1, 5.0, 5.0], "optB88-vdW": [-0.96, 0.0, 5.1, 5.0, 5.0], "RPBE": [-0.14, 0.0, 2.3, 2.2, 2.2]}, {"step": "C2* → 2 C*", "rev-vdW-DF2": [0.13, 1.78, -5.2, -2.0, 0.3], "r²SCAN+rVV10": [0.1, 1.82, -5.6, -2.3, 0.1], "optB88-vdW": [0.21, 1.78, -5.1, -1.9, 0.4], "RPBE": [0.35, 1.74, -4.7, -1.5, 0.7], "bonds_at_the_saddle": "C–C 2.06 Å", "log10_prefactor": 13.7}, {"step": "C* + O* → CO*", "times": "2", "rev-vdW-DF2": [1.73, 2.56, -13.8, -9.0, -5.7], "r²SCAN+rVV10": [1.88, 2.79, -16.1, -11.0, -7.4], "optB88-vdW": [1.71, 2.54, -13.5, -8.8, -5.5], "RPBE": [1.4, 2.42, -12.3, -7.8, -4.7], "bonds_at_the_saddle": "C–O 1.88 Å", "log10_prefactor": 13.5}, {"step": "CO* → CO(g)", "times": "2", "rev-vdW-DF2": [1.97, 1.97, -4.7, -1.1, 1.4], "r²SCAN+rVV10": [2.17, 2.17, -6.7, -2.8, -0.1], "optB88-vdW": [1.91, 1.91, -4.0, -0.5, 1.8], "RPBE": [1.45, 1.45, 0.9, 3.5, 5.3], "log10_prefactor": 16.2}, {"step": "CH3CH2OH* → CH3CHOH* + H*", "times": "5", "rev-vdW-DF2": [-0.47, 0.66, 7.1, 8.1, 8.8], "r²SCAN+rVV10": [-0.54, 0.69, 6.8, 7.8, 8.5], "optB88-vdW": [-0.39, 0.74, 6.3, 7.4, 8.2], "RPBE": [-0.23, 0.78, 5.8, 7.0, 7.8], "bonds_at_the_saddle": "C–H 1.49 Å", "log10_prefactor": 13.9}, {"step": "CH3CHOH* → CH2CHOH* + H*", "times": "5", "rev-vdW-DF2": [-0.58, 0.37, 10.2, 10.7, 11.0], "r²SCAN+rVV10": [-0.66, 0.37, 10.3, 10.7, 11.1], "optB88-vdW": [-0.49, 0.47, 9.2, 9.9, 10.3], "RPBE": [-0.37, 0.51, 8.8, 9.5, 10.0], "bonds_at_the_saddle": "C–H 1.55 Å", "log10_prefactor": 14.0}, {"step": "CH2CHOH* → CH2CHOH(g)", "times": "5", "rev-vdW-DF2": [1.85, 1.85, -1.7, 1.7, 4.1], "r²SCAN+rVV10": [2.09, 2.09, -4.3, -0.4, 2.3], "optB88-vdW": [1.76, 1.76, -0.8, 2.4, 4.7], "RPBE": [0.81, 0.81, 9.3, 10.8, 11.9], "log10_prefactor": 17.9}, {"step": "C2* + H* → CHC*", "times": "4", "rev-vdW-DF2": [0.15, 1.15, 1.3, 3.4, 4.9], "r²SCAN+rVV10": [0.21, 1.24, 0.4, 2.6, 4.2], "optB88-vdW": [0.14, 1.19, 0.9, 3.0, 4.6], "RPBE": [0.1, 1.15, 1.3, 3.4, 4.9], "bonds_at_the_saddle": "C–H 1.39 Å", "log10_prefactor": 13.5}, {"step": "CHC* + O* → CHCO*", "times": "4", "rev-vdW-DF2": [1.95, 2.68, -14.9, -10.0, -6.5], "r²SCAN+rVV10": [2.12, 2.85, -16.7, -11.5, -7.8], "optB88-vdW": [1.99, 2.72, -15.4, -10.3, -6.8], "RPBE": [1.78, 2.68, -14.9, -9.9, -6.5], "bonds_at_the_saddle": "C–O 1.57 Å", "log10_prefactor": 13.6}, {"step": "CHCO* + H* → CH2CO*", "times": "4", "rev-vdW-DF2": [0.57, 1.12, 1.0, 3.1, 4.6], "r²SCAN+rVV10": [0.65, 1.2, 0.2, 2.4, 4.0], "optB88-vdW": [0.47, 1.14, 0.9, 3.0, 4.5], "RPBE": [1.11, 1.2, 3.2, 4.7], "bonds_at_the_saddle": "C–H 1.31 Å", "log10_prefactor": 13.0}, {"step": "CH2CO* + H* → CH3CO*", "times": "4", "rev-vdW-DF2": [0.22, 0.64, 6.1, 7.3, 8.2], "r²SCAN+rVV10": [0.27, 0.7, 5.5, 6.8, 7.7], "optB88-vdW": [0.2, 0.68, 5.7, 7.0, 7.9], "RPBE": [0.11, 0.63, 6.2, 7.4, 8.2], "bonds_at_the_saddle": "C–H 1.55 Å", "log10_prefactor": 12.9}, {"step": "CH3CO* + H* → CH3CHO*", "times": "4", "rev-vdW-DF2": [0.57, 0.86, 3.8, 5.5, 6.6], "r²SCAN+rVV10": [0.6, 0.92, 3.3, 5.0, 6.2], "optB88-vdW": [0.55, 0.87, 3.8, 5.4, 6.6], "RPBE": [0.52, 0.82, 4.2, 5.8, 6.9], "bonds_at_the_saddle": "C–H 1.57 Å", "log10_prefactor": 13.1}, {"step": "CH3CHO* + H* → CH3CH2O*", "times": "4", "rev-vdW-DF2": [0.13, 0.93, 3.0, 4.8, 6.1], "r²SCAN+rVV10": [0.21, 1.02, 2.0, 4.0, 5.4], "optB88-vdW": [0.01, 0.9, 3.3, 5.0, 6.3], "RPBE": [-0.03, 0.9, 3.3, 5.1, 6.3], "bonds_at_the_saddle": "C–H 1.56 Å", "log10_prefactor": 13.0}, {"step": "CH3CH2O* + H* → CH3CH2OH*", "times": "4", "rev-vdW-DF2": [1.61, 1.84, -5.8, -2.4, 0.0], "r²SCAN+rVV10": [1.72, 1.98, -7.2, -3.6, -1.0], "optB88-vdW": [1.63, 1.89, -6.3, -2.8, -0.4], "RPBE": [1.41, 1.69, -4.2, -1.1, 1.1], "bonds_at_the_saddle": "O–H 1.19 Å", "log10_prefactor": 13.8}]}]}, "competing_reactions": {"fastest_steps_of_each_reactant_and_ligand": {"MoO2(acac)2*": [{"step": "MoO2(acac)2* → MoO2(acac)* + acac*", "values": "as above"}, {"step": "MoO2(acac)2* → MoO(acac)2* + O*", "rev-vdW-DF2": [10.6, 10.9, 11.2], "r²SCAN+rVV10": [-1.76, 0.24, 10.1, 10.5, 10.8], "optB88-vdW": [-1.47, 0.2, 10.5, 10.8, 11.1], "RPBE": [-0.64, 0.46, 7.7, 8.5, 9.1], "bonds_at_the_saddle": "Mo–O 2.32 Å", "log10_prefactor": 12.6}, {"step": "MoO2(acac)2* → MoO2(CH3C(O)CC(CH3)O)(acac)* + H*", "rev-vdW-DF2": [7.8, 8.7, 9.3], "r²SCAN+rVV10": [-1.36, 0.68, 6.9, 7.9, 8.6], "optB88-vdW": [-0.97, 0.68, 6.9, 7.9, 8.7], "RPBE": [0.07, 0.7, 6.6, 7.7, 8.5], "bonds_at_the_saddle": "C–H 1.57 Å", "log10_prefactor": 13.9}, {"step": "MoO2(acac)2* → MoO2(acac)2(g)", "rev-vdW-DF2": [6.0, 6.0, -42.7, -31.5, -23.7], "r²SCAN+rVV10": [6.67, 6.67, -49.8, -37.4, -28.7], "optB88-vdW": [5.95, 5.95, -42.2, -31.1, -23.3], "RPBE": [2.74, 2.74, -8.0, -2.9, 0.7], "log10_prefactor": 21.3}], "CH3CH2OH*": [{"step": "CH3CH2OH* + O* → CH3CH2O* + OH*", "rev-vdW-DF2": [-0.49, 0.15, 12.2, 12.2, 12.3], "r²SCAN+rVV10": [-0.55, 0.14, 12.2, 12.3, 12.3], "optB88-vdW": [-0.51, 0.16, 12.1, 12.2, 12.2], "RPBE": [-0.3, 0.28, 10.7, 11.1, 11.3], "bonds_at_the_saddle": "O–H 1.23 Å, H–O 1.19 Å", "log10_prefactor": 13.6}, {"step": "CH3CH2OH* → CH3CH2O* + H*", "rev-vdW-DF2": [-1.61, 0.24, 12.0, 12.2, 12.3], "r²SCAN+rVV10": [-1.72, 0.26, 11.8, 12.0, 12.2], "optB88-vdW": [-1.63, 0.26, 11.7, 12.0, 12.1], "RPBE": [-1.41, 0.29, 11.5, 11.7, 11.9], "bonds_at_the_saddle": "O–H 1.19 Å", "log10_prefactor": 14.3}, {"step": "acac* + CH3CH2OH* → Hacac* + CH3CH2O*", "rev-vdW-DF2": [-0.37, 0.16, 11.6, 11.7, 11.7], "r²SCAN+rVV10": [-0.43, 0.22, 10.9, 11.1, 11.2], "optB88-vdW": [-0.27, 0.16, 11.5, 11.6, 11.7], "RPBE": [-0.14, 0.39, 9.1, 9.6, 10.0], "bonds_at_the_saddle": "O–H 1.40 Å, O–H 1.13 Å", "log10_prefactor": 13.1}, {"step": "CH3CH2OH* → CH3CH2OH(g)", "rev-vdW-DF2": [0.92, 0.92, 7.4, 9.0, 10.1], "r²SCAN+rVV10": [1.08, 1.08, 5.8, 7.7, 8.9], "optB88-vdW": [0.96, 0.96, 7.0, 8.7, 9.8], "RPBE": [0.14, 0.14, 13.0, 13.1, 13.1], "log10_prefactor": 17.1}], "acac*": [{"step": "acac* + CH3CH2OH* → Hacac* + CH3CH2O*", "values": "as above"}, {"step": "acac* → CH3CCHC(CH3)O* + O*", "rev-vdW-DF2": [-1.75, 0.35, 10.2, 10.7, 11.1], "r²SCAN+rVV10": [-1.87, 0.32, 10.5, 11.0, 11.3], "optB88-vdW": [-1.69, 0.42, 9.4, 10.1, 10.6], "RPBE": [0.46, 9.0, 9.7, 10.2], "bonds_at_the_saddle": "C–O 1.85 Å", "log10_prefactor": 13.8}, {"step": "acac* → CH3C(O)CC(CH3)O* + H*", "values": "as above"}]}, "the_precursor_alone": {"about": "One dose and purge of the precursor on the clean face at 400 °C, in rev-vdW-DF2's simulation.", "gases_given_off_less_taken_up_per_nm2": {"H2(g)": 6.5, "MoO2(acac)2(g)": -0.93, "CO(g)": 0.32}, "left_on_each_nm2": {"O*": 5.2, "C2*": 4.1, "C*": 0.69}, "one_of_its_routes": "MoO2(acac)2(g) → Mo(s) + 7 H2(g) + 5 C2* + 6 O*", "steps": [{"step": "MoO2(acac)2(g) → MoO2(acac)2*", "values": "as above"}, {"step": "MoO2(acac)2* → MoO2(acac)* + acac*", "values": "as above"}, {"step": "MoO2(acac)* → MoO(acac)* + O*", "values": "as above"}, {"step": "MoO(acac)* → MoO* + acac*", "values": "as above"}, {"step": "acac* → CH3C(O)CC(CH3)O* + H*", "times": "2", "values": "as above"}, {"step": "CH3C(O)CC(CH3)O* → CH3CCC(CH3)O* + O*", "times": "2", "values": "as above"}, {"step": "CH3CCC(CH3)O* → CH3CCCCH3* + O*", "times": "2", "values": "as above"}, {"step": "CH3CCCCH3* → CH3CCCCH2* + H*", "times": "2", "values": "as above"}, {"step": "CH3CCCCH2* → CH3CCCCH* + H*", "times": "2", "values": "as above"}, {"step": "CH3CCCCH* → CH2CCCCH* + H*", "times": "2", "values": "as above"}, {"step": "CH2CCCCH* → CHCCCCH* + H*", "times": "2", "values": "as above"}, {"step": "CHCCCCH* → CHCCC* + CH*", "times": "2", "values": "as above"}, {"step": "CHCCC* → CHC* + C2*", "times": "2", "values": "as above"}, {"step": "CHC* → C2* + H*", "times": "2", "values": "as above"}, {"step": "MoO* → Mo(s) + O*, as at a kink, with no saddle by assumption", "values": "as above"}, {"step": "CH* → C* + H*", "times": "2", "values": "as above"}, {"step": "2 C* → C2*", "values": "as above"}, {"step": "2 H* → H2*, with no saddle by assumption", "times": "7", "note": "Many starts of H2* fell apart as they relaxed on the learned potential PET-MAD, so the simulation lets it split and rejoin with no saddle, beside any path that has one. DFT didn't test that.", "reaction_energy_eV": {"rev-vdW-DF2": 1.01, "r²SCAN+rVV10": 1.13, "optB88-vdW": 0.99, "RPBE": 0.95}}, {"step": "H2* → H2(g)", "times": "7", "rev-vdW-DF2": [0.4, 0.4, 10.5, 11.1, 11.6], "r²SCAN+rVV10": [0.49, 0.49, 9.5, 10.3, 10.9], "optB88-vdW": [0.35, 0.35, 11.0, 11.6, 11.9], "RPBE": [0.21, 0.21, 12.6, 12.8, 13.0], "log10_prefactor": 14.7}]}, "by_thermodynamics": {"about": "Each reactant's most favourable overall reaction by itself or with the film, whatever its rate, among the calculated solids and this network's gases, by rev-vdW-DF2's free energy at 300 °C.", "MoO2(acac)2": {"reaction": "22 Mo(s) + MoO2(acac)2(g) → 10 Mo2C(s) + 3 MoO2(s) + 7 H2(g)", "electronic energy, and free energy at 200, 300 and 400 °C with each gas at 1 bar, in eV": {"rev-vdW-DF2": [-9.83, -14.19, -14.71, -15.26], "r²SCAN+rVV10": [-9.15, -13.51, -14.02, -14.58], "optB88-vdW": [-9.86, -14.22, -14.74, -15.29], "RPBE": [-4.79, -9.15, -9.66, -10.22]}, "agreement": "The functionals agree on the sign at 300 °C, where they differ by up to 5.08 eV, or 38% of its mean size."}, "CH3CH2OH": {"reaction": "9/2 Mo(s) + CH3CH2OH(g) → 2 Mo2C(s) + 1/2 MoO2(s) + 3 H2(g)", "electronic energy, and free energy at 200, 300 and 400 °C with each gas at 1 bar, in eV": {"rev-vdW-DF2": [-1.44, -2.97, -3.15, -3.34], "r²SCAN+rVV10": [-1.17, -2.7, -2.88, -3.07], "optB88-vdW": [-1.52, -3.05, -3.23, -3.42], "RPBE": [-0.39, -1.92, -2.1, -2.29]}, "agreement": "The functionals agree on the sign at 300 °C, where they differ by up to 1.13 eV, or 40% of its mean size."}}, "decomposition_in_the_gas": {"method": "Single points in Gaussian bases in our DFT code, on PBE0-D3(BJ) structures, for the single steps that a search with the learned potential OrbMol-v2 found likeliest. Saddles have transition-state theory's rates, and bonds that break without one a ceiling, from rejoining at every collision. The rates are for 10 Pa of the vapour in 100 Pa of N2, and are forward ones alone, so less is lost where the products rejoin. Surfaces, chains and routes of several steps aren't counted, and can be far faster. Against 5 measured rates of silanes' and aluminium alkyls' eliminations at high pressure, the rates were off by a mean factor of 18.1 in ωB97M-V, 19.8 in PBE0-D3(BJ) and 86.0 in r²SCAN-D4. As free-energy barriers, in ωB97M-V, 8 differences between them of over 0.2 eV (0.68 on average) were 29% off, and 100% had the right sign. So ωB97M-V missed our pass mark (tenfold, with differences under 50% off and 85% right in sign). No transition metal's rate was checked, nor the slowing at low pressure. These rates aren't in the simulation.", "MoO2(acac)2": {"fastest_at_400_°C": "MoO2(acac)2 → MoO2(CH3C(O)CHC(CH2)O) + Hacac", "log10 of the calculated channels' forward rate per second at 200, 300 and 400 °C": {"ωB97M-V": [-7.6, -4.1, -1.4], "PBE0-D3(BJ)": [-6.2, -2.9, -0.6], "r²SCAN-D4": [-5.9, -2.7, -0.4], "ωB97M(2)": [-8.1, -4.5, -2.0], "CCSD(T)": [-8.0, -4.4, -1.9]}}, "CH3CH2OH": {"fastest_at_400_°C": "CH3CH2OH → C2H4 + H2O", "log10 of the calculated channels' forward rate per second at 200, 300 and 400 °C": {"ωB97M-V": [-16.4, -11.2, -7.5], "PBE0-D3(BJ)": [-16.1, -10.9, -7.2], "r²SCAN-D4": [-14.7, -9.7, -6.2], "ωB97M(2)": [-16.9, -11.6, -7.8], "CCSD(T)": [-17.1, -11.8, -7.9]}}}}, "simulated_growth": {"about": "Simulated every 25 °C. Growth is the metal's atoms a nm² in the last cycle, and counts from 0.15. It's unlimited, as in chemical vapour deposition, if it's over 30 or if a dose of the precursor by itself still deposits over a quarter as much after 200 to 1,900 s of it, on the shared steps, which lack any traps or routes that this cycle's add. That deposit may then still be changing, by tenfold or more. What one reactant deposits otherwise is named at about that share, and etching is a net loss of the metal. Such rates assume an endless supply of gas. Self-limited growth needn't be saturated, since the cycle may clear the residues that stop a reactant by itself. A window is where growth is self-limited, the metal's share of the deposit is within 9 at.% of the film's, the precursor doesn't go on depositing with its residues, and no foreign solid is named. One is named only if it's favoured at the end of every dose (in unlimited growth, of the precursor's), among the elements and the incomplete set of compounds, nearly all binary, that were calculated. The face also has to hold over one atom a nm² of each of its foreign elements, even if only in whole ligands, so a solid may be favoured within a window too. Of several, the one that gains most for each of its atoms is named, though another may be more stable. All four functionals put every checked deposition from a halide, a carbonyl or RuO4 too far uphill, by about half of its enthalpy's mean size, so a lack of growth, or etching, may be false even where they agree.", "doubt": "The precursor's carbon has no sink in the model's main runs, so any that stays shuts the face, and limits the growth by assumption. A lack of deposition by the precursor alone, or a window's upper end, is therefore no sign that it's stable. In the other limit, if its carbon can also become graphite with no barrier, which may be too easy, the precursor alone first goes on depositing at 625 °C in rev-vdW-DF2. Only bare C atoms and chains become graphite, so any other fragments can jam the face, and delay that by over 100 K.", "rev-vdW-DF2": {"outcomes": {"50 to 650 °C": "no growth of Mo, with solid C favoured"}, "°C": [100, 150, 200, 250, 300, 350, 400], "Mo in a cycle": [0, 0, 0, 0, 0, 0, 0], "Mo from the precursor alone, with no sink for its carbon": [0, 0, 0, 0, 0, 0, 0], "Mo from the precursor alone, if its residues can form solids, and its carbon graphite, with no barrier": [0, 0, 0.011, 0, 0, 0, 0], "C left in broken ligands by its first dose": [5.0, 6.1, 9.4, 9.3, 9.2, 9.0, 9.0], "at_400_°C_where_the_cycles_give_no_growth": {"left_on_each_nm2": {"C2*": 5.8, "O*": 1.9, "C*": 0.8}, "most_limiting_step": "The face is still slowly filling with C, of which the doses remove less than they bring."}}, "r²SCAN+rVV10": {"outcomes": {"50 to 650 °C": "no growth of Mo, with solid C favoured"}, "°C": [100, 150, 200, 250, 300, 350, 400], "Mo in a cycle": [0, 0, 0, 0, 0, 0, 0], "Mo from the precursor alone, with no sink for its carbon": [0, 0, 0, 0, 0, 0, 0], "Mo from the precursor alone, if its residues can form solids, and its carbon graphite, with no barrier": [0, 0.014, 0.014, 0, 0, 0, 0], "C left in broken ligands by its first dose": [5.1, 5.8, 9.4, 9.3, 9.3, 9.1, 9.0], "at_400_°C_where_the_cycles_give_no_growth": {"left_on_each_nm2": {"O*": 4.8, "C2*": 4.6, "C*": 0.32}}}, "optB88-vdW": {"outcomes": {"50 to 650 °C": "no growth of Mo, with solid C favoured"}, "°C": [100, 150, 200, 250, 300, 350, 400], "Mo in a cycle": [0, 0, 0, 0, 0, 0, 0], "Mo from the precursor alone, with no sink for its carbon": [0, 0, 0, 0, 0, 0, 0], "Mo from the precursor alone, if its residues can form solids, and its carbon graphite, with no barrier": [0, 0.0066, 0, 0, 0, 0], "C left in broken ligands by its first dose": [5.7, 9.7, 9.6, 9.3, 9.1, 8.8, 8.9], "at_400_°C_where_the_cycles_give_no_growth": {"left_on_each_nm2": {"C2*": 5.7, "O*": 2.0, "C*": 0.96}, "most_limiting_step": "The face is still slowly filling with C, of which the doses remove less than they bring."}}, "RPBE": {"outcomes": {"50 to 225 °C": "no growth of Mo, with solid C favoured", "250 to 300 °C": "no growth of Mo, with solid Mo2C favoured", "325 to 375 °C": "no growth of Mo, with solid C favoured", "400 to 450 °C": "no growth of Mo, with solid Mo2C favoured", "475 to 650 °C": "no growth of Mo, with solid C favoured"}, "°C": [100, 150, 200, 250, 300, 350, 400], "Mo in a cycle": [0, 0, 0, 0, 0, 0, 0], "Mo from the precursor alone, with no sink for its carbon": [0, 0, 0, 0, 0, 0, 0], "Mo from the precursor alone, if its residues can form solids, and its carbon graphite, with no barrier": [0, 0, 0, 0, 0, 0, 0], "C left in broken ligands by its first dose": [5.4, 7.1, 6.7, 5.6, 4.7, 4.5, 4.4], "at_400_°C_where_the_cycles_give_no_growth": {"left_on_each_nm2": {"C2*": 3.3, "O*": 2.6, "C*": 0.76}}}, "rev-vdW-DF2, if every adsorbate crowds every other": {"50 °C": "no growth of Mo, with solid C favoured", "75 °C": "no growth of Mo, with solid MoC favoured", "100 to 650 °C": "no growth of Mo, with solid C favoured"}}, "one_simulated_cycle": {"about": "Cycle 100 of rev-vdW-DF2's simulation at 400 °C, on each nm². Only the largest amounts are given.", "doses": [{"dose": "MoO2(acac)2", "gases_given_off_less_taken_up": {"CO(g)": 0.0078}, "left_after_its_purge": {"C2*": 5.8, "O*": 1.9, "C*": 0.8}}, {"dose": "CH3CH2OH", "gases_given_off_less_taken_up": {"H2(g)": 0.85, "CH3CH2OH(g)": -0.76, "CH3CHO(g)": 0.71, "CO(g)": 0.062}, "left_after_its_purge": {"C2*": 5.8, "O*": 1.9, "C*": 0.8}}], "atoms_still_piling_up_in_each_cycle": {"C": 0.023}}, "simulated_window_up_to_400_°C": {"rev-vdW-DF2": "none", "r²SCAN+rVV10": "none", "optB88-vdW": "none", "RPBE": "none", "agreement": "No functional has one.", "rev-vdW-DF2, if every adsorbate crowds every other": "none"}}